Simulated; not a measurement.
{"formula": "BiGaO3", "space_group": "Cm", "property": "spontaneous polarisation and its reversal", "method": {"name": "r²SCAN, by the Berry phase along a path from a relaxed non-polar structure, at 0 K", "program": "The DFT code, with our own scripts for that structure, the path, the branch and the barrier", "known_error": "In our tests on 22 ferroelectric phases, the polarisation at 0 K was typically 28% from the one measured at finite temperature and usually too high, by half or more in all five with barriers under 5 meV per atom. At worst it was 6.6 times the measured one in SrBi₂Ta₂O₉ and 3.5 times in Sn₂P₂S₆, or 1.9 and 2.3 times other published values, which we took up only after seeing those misses. No measurement tests the barrier or the field."}, "notes": ["The polarisation is the change from the reference, a non-polar structure halfway to the reversed crystal, on the one branch that the Berry phase follows over 6 points of a path from there to the crystal, which are interpolated and not relaxed. It is the charge that this route carries, and one that moves other atoms, or turns whole molecules, can give another size or the opposite sign.", "The components add as vectors along the cell's oblique axes, and so aren't projections.", "The reference was relaxed with its symmetry held, and is given with its own axes, origin and order of sites.", "The shifts of the crystal's sites run from the reference to the crystal, and are measured from the mean of the O atoms.", "The reference is the top of the path. Another route could be easier.", "The ideal field comes from the path's steepest slope of the energy against the polarisation, with the whole crystal turning over at once. Real crystals switch at far lower fields, by moving the walls between domains, if they don't break down first.", "The search went on to far references, which take a large shear, or a shift of over 1.2 Å for some atom or 0.56 Å as a root mean square.", "Of two far references that were found, DFT was given only the one that a learned potential, PET-OMat, chose after relaxing each itself. No value here is the potential's.", "References were sought only in the crystal's primitive cell. An antipolar order that needs a larger cell wasn't tried, and could lie far lower, even below the crystal.", "Where a cation has a lone pair, as Pb, Bi and Sn can, r²SCAN can greatly overstate the polar distortion, as it did in PbTiO₃ and Sn₂P₂S₆.", "The values leave out spin–orbit coupling.", "The remaining notes are on the crystal's structure and ground state.", "With spin–orbit coupling a gap in r²SCAN is usually too narrow, so it needn't be nearer the real one than the gap without."], "caution": "The crystal's structure or ground state is in some doubt; see the notes after the results.", "structure": {"cell": {"a": 5.256, "b": 5.232, "c": 4.744, "beta": 92.81}, "sites": [["Bi", "2a", 0, 0, 0], ["Ga", "2a", 0.4519, 0, 0.5629], ["O", "2a", 0.4249, 0, 0.178], ["O", "4b", 0.1993, 0.247, 0.6998]], "relaxed_in": "r²SCAN", "starting_structure": "a calculated one from the Open Quantum Materials Database"}, "values": {"spontaneous_polarisation_μC_per_cm2": 153, "switching_barrier_upper_bound_meV_per_atom": 190, "polar_well_depth_upper_bound_meV_per_atom": 190, "ideal_switching_field_upper_bound_MV_per_cm": 30.7, "its_components_along_the_axes_μC_per_cm2": {"a": 44.8, "c": -144}, "quanta_between_branches_μC_per_cm2": {"a": 129, "c": 117}, "shifts_along_the_polarisation_Å": {"Bi": 0.98, "Ga": 0.61, "O1": 0.04, "O2": -0.02}, "reference_band_gap_eV": 1.81, "reference_energy_above_the_crystal_meV_per_atom": 190, "reference_structure": {"space_group": "Pm-3m", "cell": {"a": 3.854}, "sites": [["Bi", "1a", 0, 0, 0], ["Ga", "1b", 0.5, 0.5, 0.5], ["O", "3c", 0, 0.5, 0.5]]}}, "ground_state": {"method": "r²SCAN", "program": "dft", "energy_above_hull_meV_per_atom": 28, "magnetic_order": "none"}, "notes_on_the_results": {"notes": ["The path has a gap at every point that was calculated.", "A far one, in space group P2/m, lies 332 meV per atom above the crystal. It gives no polarisation, since it has no gap, or one under 0.15 eV, in r²SCAN (whose gaps are usually too narrow).", "The remaining notes are on the crystal's structure and ground state.", "The crystal's relaxation moved far from the starting structure.", "Another structure of this formula, a measured one (COD 4002370) in space group Pcca, lies 13 meV per atom below the crystal.", "Without spin–orbit coupling, a wide gap in r²SCAN of an oxide of Bi is typically within about 10% of the measured edge of absorption."]}, "run_times": {"this_property": ["r²SCAN relaxation, 4 runs (5 atoms): from 11 s (150 k-points, 4 steps) to 30 s (144 k-points, 12 steps) on 4 vCPUs (Intel Xeon), summing to 70 s.", "r²SCAN relaxation (5 atoms, 600 k-points, 7 steps): 11 s on 16 vCPUs (Intel Xeon).", "r²SCAN single point with band energies, 2 runs (5 atoms, 256 k-points): 5 s (bands at 8 k-points) and 7 s (bands at 44 k-points) on 4 vCPUs (Intel Xeon).", "r²SCAN single point with Berry-phase polarisation, 6 runs (5 atoms, 9×9×9 k-mesh): 6 to 23 s each on 4 vCPUs (Intel Xeon), summing to 1.8 min.", "The learned potential PET-OMat, screening of polarisation-switching paths (5 atoms, 2 paths): 11 s on 4 vCPUs (AMD EPYC).", "r²SCAN single point (5 atoms, 1,440 k-points): 30 s on 4 vCPUs (Intel Xeon).", "Together these used 18 vCPU-minutes."]}}